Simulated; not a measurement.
{"formula": "Ba2MgWO6", "space_group": "Fm-3m", "property": "the electronic and static permittivities, Born charges and optical vibrations at Γ", "method": {"name": "the dielectric response, starting from the crystal as relaxed in PBE+U (U = 6.2 eV on W)", "program": "our DFT code", "run_in": "PBE+U", "as_run": ["Our DFT code calculated the response to a field and the vibrations at Γ by perturbation theory in PBE+U, for the relaxed crystal."], "by_quantity": ["birefringence: PBE+U, of the electrons alone, at long wavelengths; in size", "refractive index: PBE+U, of the electrons alone, at long wavelengths"], "in_general": "Perturbation theory gives the electronic permittivity and, except in most magnets, the Born charges. Where it can't take the ground state's functional, another stands in. Harmonic vibrations give the ions' part. Against measurements, r²SCAN's electronic permittivity was typically 5% off (HSE06's 2%), at worst 31% high or 66% low, and the top frequency 3%. Across 120 crystals, r²SCAN's static permittivity was typically 4% off below 20, and 21% above. Our DFT code gives the electrons' response and force constants. A repeat uses VASP. Our own scripts take slopes where runs give only forces or Berry phases, impose symmetry and sum rules, find the modes, and apply Gonze and Lee's formulas."}, "notes": ["Our DFT code calculated the response to a field and the vibrations at Γ by perturbation theory in PBE+U, for the relaxed crystal."], "values": {"electronic_permittivity": 4.43, "static_permittivity": 24.9, "refractive_index": 2.104, "birefringence": 0, "lowest_optical_vibration_at_Γ_in_cm⁻¹": 111, "highest_vibration_at_Γ_without_the_longitudinal_shift_in_cm⁻¹": 782, "highest_vibration_at_Γ_with_the_longitudinal_shift_in_cm⁻¹": 782}, "structure": {"cell": {"a": 8.18}, "sites": [["Ba", "8c", 0.25, 0.25, 0.25], ["Mg", "4a", 0, 0, 0], ["W", "4b", 0.5, 0.5, 0.5], ["O", "24e", 0.2622, 0, 0]], "relaxed_in": "PBE+U (U = 6.2 eV on W)", "starting_structure": "a measured one from the Crystallography Open Database"}, "notes_on_the_results": {"notes": ["Electronic permittivity ε∞, with the ions held: 4.43. Well below the gap and above the vibrations, the mean gives a refractive index of 2.104.", "Born charges in e, as means over directions: Ba +2.82, Mg +2.88, W +6.49, O −2.50 (principal values −3.68, −1.91 and −1.91).", "Static permittivity, with the ions free and the cell held: 24.9. Of the 20.5 that the ions add to the mean, 9.70 comes from the vibration at 265 cm⁻¹ (kinetic energy 56% Mg and 37% O) and 9.04 from that at 121 cm⁻¹ (52% Ba, 27% W and 20% O). The polar vibrations' mean frequency, weighted by what each adds and taken over inverse squares, is 163 cm⁻¹.", "Optical vibrations at Γ, without the longitudinal shift, in cm⁻¹: 111 (×3), 116 (×3), 121* (×3), 250 (×3), 265* (×3), 312* (×3), 418 (×3), 533 (×2), 569* (×3), 782. Those marked * are infrared-active. The lowest one's kinetic energy is 100% Ba, and the highest one's 100% O. With the field that a long polar wave brings, the polar vibrations reach 676 cm⁻¹ at most, so the highest frequency is still the 782 of one that isn't polar."]}, "run_times": {"this_calculation": ["Our DFT code, PBE+U DFPT Γ-point phonons, permittivity and Born charges with their ground state (10 atoms, 4×4×4 k-mesh, 4×4×4 k-mesh for the field's response in a reduced basis): 56 s on 4 vCPUs (Intel Xeon)."]}}